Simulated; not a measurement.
{"formula": "EuRh2", "space_group": "Fd-3m", "property": "orbital make-up of the electronic states", "method": {"name": "r²SCAN, with Löwdin's projections of the states", "program": "our DFT code", "known_error": "In our tests on 61 crystals, our DFT code and VASP agreed within 0.05 eV on a centre and 1 point on a share nine times in ten, but another choice of orbitals often changes a share by 10 to 60% of itself, and typically moves a centre by 0.1 eV, or by 0.3 for an early metal's d and 0.7 for a metal's p."}, "notes": ["Our DFT code projects the states on free atoms' orbitals, made orthogonal by Löwdin's method, and our own script averages over energy, so counts and shares are approximate.", "A shell's centre is the mean energy of the middle 80% of its filled states, over all its element's atoms, and its marks are the means around their 10% and 90% points. Its count includes its share of the bonds, so a formally empty shell has one too.", "Energies are from the Fermi level, and states are counted down to −12 eV, or −17 for Eu 5d. A shell may have gaps between its marks, so its centre is a mean and needn't be a level. Weight in a distant band can pull a mark far out, and the centre too.", "Densities of states are of both spins, and are converged to about 5%, except beside narrow peaks and in dips. Those at the Fermi level are averaged over about 0.1 eV, so beside a steep edge they take in its tail.", "The rest of the states lies in shells that aren't named, such as most elements' outer s, or in no orbital, as between the atoms. Most metals' empty p shells aren't projected on, so their neighbours' counts and shares take in part of that weight.", "The d shell of Eu is wide enough to take in part of the neighbours' states, so its weight in the filled states and at the Fermi level can be too high.", "These states are calculated without spin–orbit coupling, which would split Eu 4f.", "The remaining notes are on the crystal's structure and ground state.", "r²SCAN puts Eu's filled 4f levels too high, which narrows the gap of a compound of divalent Eu or closes it, and its volume can be 5% too small. It also binds trivalent Eu too weakly, by about 0.6 eV for each Eu atom beyond its usual error, in our test against measurement.", "r²SCAN can give a metal moments that are too large, or that the real one lacks, and can choose the wrong order."], "structure": {"origin_choice": 2, "cell": {"a": 7.591}, "sites": [["Eu", "8a", 0.125, 0.125, 0.125], ["Rh", "16d", 0.5, 0.5, 0.5]], "relaxed_in": "r²SCAN", "starting_structure": "a measured one from the Crystallography Open Database"}, "values": {"filled_shells": {"Eu 5d": {"electrons_per_atom": 1.8, "centre_eV": -2.34, "lower_mark_eV": -4.0, "upper_mark_eV": -0.7}, "Eu 4f": {"electrons_per_atom": 6.7, "centre_eV": -0.34, "lower_mark_eV": -0.7, "upper_mark_eV": -0.1}, "Rh 4d": {"electrons_per_atom": 8.2, "centre_eV": -2.27, "lower_mark_eV": -4.0, "upper_mark_eV": -0.6}}, "states_at_the_fermi_level_per_eV_per_atom": 1.68, "mean_states_per_eV_per_atom_in_ranges_from_the_fermi_level": {"−1.5 to 0 eV": 2.84, "−0.3 to 0 eV": 4.08, "0 to 0.3 eV": 1.03, "0 to 1.5 eV": 0.64}, "shares_at_the_fermi_level_percent": {"Eu 4f": 48, "Rh 4d": 45, "Eu 5d": 3, "the rest": 3}, "states_at_the_fermi_level_per_eV_per_atom_of_its_element": {"Eu 5d": 0.18, "Eu 4f": 2.43, "Rh 4d": 1.15}}, "ground_state": {"method": "r²SCAN", "program": "our DFT code", "energy_above_hull_meV_per_atom": 0, "magnetic_order": "ferromagnetic"}, "notes_on_the_results": {"notes": ["Within 1.5 eV of the Fermi level the density of states, per eV and atom and averaged over about 0.1 eV, is highest (6.44) at −0.35 eV. It stays above half of that from −0.53 to −0.08 eV. Within 1.5 eV of the Fermi level it is lowest (0.36) at the upper end of that range."]}, "run_times": {"this_property": ["Our DFT code, r²SCAN single point with density of states (6 atoms, 8×8×8 k-mesh, 15×15×15 k-mesh for the density of states, spin-polarised): 49 s on 4 vCPUs (AMD EPYC)."]}}